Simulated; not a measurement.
{"formula": "CoSe", "space_group": "P6_3/mmc", "property": "band gap", "method": {"name": "HSE06, without phonons or spin–orbit coupling", "program": "dft", "known_error": "In our tests HSE06 left no gap in two magnets that are measured to have one of about 1 eV or more."}, "notes": ["The calculation keeps the crystal's symmetry, so it could miss a gap that needs orbitals or charges to order, or atoms to pair.", "The remaining notes are on the crystal's structure and ground state.", "A real form can lie above another if it is made at high pressure or temperature. DFT can also misrank two forms, as r²SCAN puts rutile above anatase, and hcp Co above bcc.", "A non-collinear magnetic order, of which none was calculated, may be lower.", "Without a U, r²SCAN can turn an insulating sulfide or selenide with moments into a metal, as r²SCAN did GaV₄S₈ in our tests, though most such metals had no gap in HSE06 either.", "r²SCAN can give a metal moments that are too large, or that the real one lacks, and can choose the wrong order."], "structure": {"cell": {"a": 3.737, "c": 5.175}, "sites": [["Co", "2a", 0, 0, 0], ["Se", "2c", "1/3", "2/3", 0.25]], "relaxed_in": "r²SCAN", "starting_structure": "a calculated one from the Materials Project"}, "values": {"band_gap_eV": 0.0}, "ground_state": {"method": "r²SCAN", "program": "dft", "energy_above_hull_meV_per_atom": 85, "band_gap_eV": 0.0, "magnetic_order": "ferromagnetic"}, "notes_on_the_results": {"notes": ["Neither spin has a gap at the Fermi level in HSE06.", "The remaining notes are on the crystal's structure and ground state.", "The crystal lies 85 meV per atom above another structure of this formula, one built by analogy with a form of MnSe, in space group F-43m."]}, "run_times": {"this_property": ["HSE06 single point with band energies, 2 runs (4 atoms, 294 k-points, bands at 5 k-points, spin-polarised): 2.6 to 2.7 min each on 16 vCPUs (AMD EPYC).", "PBEsol+U single point, 2 runs (4 atoms, 48 k-points, spin-polarised): 3 to 4 s each on 4 vCPUs.", "PBEsol+U search for the lowest filling of the orbitals (4 atoms, 48 k-points, spin-polarised, light settings): 3 s on 4 vCPUs (AMD EPYC).", "Together these used 84 vCPU-minutes."]}}